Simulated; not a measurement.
{"formula": "Ca2Bi", "space_group": "P4/nmm", "property": "band gap", "method": {"name": "HSE06, without phonons or spin–orbit coupling", "program": "dft", "known_error": "In our tests HSE06 closed several narrow gaps, of up to 0.3 eV, and an optical one of 0.75 eV. A zero can also be false where the real crystal has a lower symmetry."}, "caution": "The crystal's structure or ground state is in some doubt; see the notes after the results.", "structure": {"origin_choice": 2, "cell": {"a": 4.751, "c": 8.591}, "sites": [["Ca", "2a", 0.75, 0.25, 0], ["Ca", "2c", 0.25, 0.25, 0.352], ["Bi", "2c", 0.25, 0.25, 0.7284]], "relaxed_in": "r²SCAN+rVV10", "starting_structure": "a calculated one from the Alexandria database"}, "values": {"band_gap_eV": 0.0, "sizes_of_the_largest_moments_within_atomic_spheres_μB": {"Ca": 0.22}}, "ground_state": {"method": "r²SCAN+rVV10", "program": "dft", "energy_above_hull_meV_per_atom": 56, "band_gap_eV": 0.0, "band_gap_with_spin_orbit_eV": 0.0, "magnetic_order": "ferromagnetic", "kind_of_order_is_decided_in_this_method": false}, "notes_on_the_results": {"notes": ["Neither spin has a gap at the Fermi level in HSE06.", "The remaining notes are on the crystal's structure and ground state.", "The crystal lies 56 meV per atom above another structure of this formula, one from the Materials Project in space group I4/mmm.", "The magnetic order is undecided, since the lowest states are too close to rank with confidence. DFT often gives a metal weak moments that the real one lacks, so this one's may not be real."]}, "run_times": {"this_property": ["HSE06 single point with band energies (6 atoms, 72 k-points, bands at 2 k-points, spin-polarised): 22 s on 16 vCPUs (AMD EPYC)."]}}